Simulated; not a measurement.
{"formula": "HfSiO4", "space_group": "I4_1/amd", "property": "a dopant's or impurity's charge states, levels and formation energy", "of": {"defect": "Ge on Si's site"}, "series": ["Guests on Si's site in HfSiO4 (I4_1/amd)", "Ge on Si's site in different crystals"], "results": {"r²SCAN": {"method": {"name": "r²SCAN supercell at one k-point, searched from several starting structures in PBEsol, corrected for its size, and set against HSE06's band edges, with the energies of the states that are stable or nearly so from a larger supercell of 252 atoms", "program": "VASP 6.6.1 for the supercells and the alignment of the band edges, and our DFT code for the host's permittivities, gap in HSE06 and competing phases, with our own scripts for the search, the relaxations and the size correction", "known_error": "As it's run here, against 16 measured levels of s and p elements on a site (12 in Si or Ge), this method was 0.09 eV off on average, or 7% of the gap (34% at worst), where guessing mid-gap is 31% off. That passed our mark. It gave no value for 2 more. The tests of the method as it's run here weren't blind: the calculation, and our rules for which values count, were refined after results on those cases had been seen, though nothing was fitted to them. Formation energies were checked only for 8 interstitial 3d metals in Si, and were 0.43 eV (16%) from measured ones on average, and mostly too low.", "formation_energies": "They are VASP's, all lowered by 0.13 eV, which is our DFT code's difference from it on single points at a charge of 0, each with its own elements. That is because VASP's PAW files here are lighter. At a charge of −2 the shifted energy still lies about 0.22 eV below our DFT code's."}, "values": {"host_band_gap_in_HSE06_eV": 7.25, "stable_charges": [0, -2], "transition_levels": [{"charges": "0/-2", "above_valence_band_eV": 5.92, "below_conduction_band_eV": 1.33}], "formation_energy_with_fermi_level_at_valence_band_top_eV": {"0": 0.28, "-1": 6.49, "-2": 12.12}, "formation_energy_with_fermi_level_in_mid_gap_eV": 0.28, "growth_for_these_energies": {"favours_the_defect": "most", "chemical_potentials_from_elements_at_0_K_eV": {"Ge": -3.37, "Si": -7.1}, "in_equilibrium_with": ["solid HfGeO₄ from the Materials Project"]}, "capture_of_a_carrier": {"charge_before": -2, "captures": "hole", "zero_phonon_line_eV": 5.63, "relaxation_energy_eV": 1.55, "mean_phonon_energy_meV": 65, "huang_rhys_factor": 24.0, "classical_barrier_to_nonradiative_capture_eV": 2.67, "emission_peak_if_radiative_eV": 4.08, "emission_width_at_300_K_eV": 0.81}}, "bader_charges": {"method": "Bader's partition of r²SCAN's density in our DFT code, on VASP's structures and spins, in units of e. They are usually much smaller than formal charges.", "by_the_cell's_charge": {"0": {"guest": 2.49, "atom_that_it_replaces": 3.32, "nearest_neighbours": [{"element": "O", "count": 4, "mean_charge": -1.31, "in_the_perfect_crystal": -1.53}]}, "−2": {"guest": 1.37, "atom_that_it_replaces": 3.32, "nearest_neighbours": [{"element": "O", "count": 4, "mean_charge": -1.31, "in_the_perfect_crystal": -1.53}]}}}, "second_code": {"method": "Our DFT code repeated the stable states in r²SCAN as single points on VASP's structures and spins, with its own PAW files and its own energies of the elements. It then searched each for a lower electronic state, with the spin free and the atoms held. The structures, the band edges, any change in a larger supercell and any hydrogen-like estimate are taken from the first calculation, so those aren't checked. For a localised carrier only the closed shell at its structure was repeated, since its energy is taken from that.", "levels_above_valence_band": {"(0/−2)": {"VASP_eV": 5.92, "dft_eV": 6.03, "difference_as_percent_of_the_gap": 1.5}}, "formation_energy_from_the_elements_in_mid_gap": {"VASP_eV": 4.15, "dft_eV": 4.02, "difference_as_percent": -3.2}, "search_by_charge": {"0": "It found no state more than 0.05 eV lower.", "−2": "It found no state more than 0.05 eV lower."}}}, "HSE06": {"method": {"name": "HSE06 supercell at one k-point, with the atoms relaxed from where r²SCAN left them after a search in PBEsol, and corrected for its size, with r²SCAN's changes of energy in a larger supercell of 252 atoms", "program": "Our DFT code, after the semilocal runs in VASP 6.6.1, with our own scripts for the search, the relaxations and the size correction", "known_error": "As it's run here, against 18 measured levels of s and p elements on a site (13 in Si or Ge), this method was 0.08 eV off on average, or 9% of the gap (36% at worst), and mostly too high, where guessing mid-gap is 32% off. That passed our mark. The tests of the method as it's run here weren't blind: the calculation, and our rules for which values count, were refined after results on those cases had been seen, though nothing was fitted to them."}, "values": {"stable_charges": null, "transition_levels": null}}, "DD-RSH-CAM": {"method": {"name": "DD-RSH-CAM supercell at one k-point, with the atoms relaxed from where r²SCAN left them after a search in PBEsol, and corrected for its size, with r²SCAN's changes of energy in a larger supercell of 252 atoms", "program": "Our DFT code, after the semilocal runs in VASP 6.6.1, with our own scripts for the search, the relaxations and the size correction", "known_error": "As it's run here, against 16 measured levels of s and p elements on a site (13 in Si or Ge), this method was 0.10 eV off on average, or 10% of the gap (42% at worst), and mostly too high, where guessing mid-gap is 31% off. That passed our mark. It gave no value for 2 more. The tests of the method as it's run here weren't blind: the calculation, and our rules for which values count, were refined after results on those cases had been seen, though nothing was fitted to them."}, "values": {"host_band_gap_eV": 8.89, "stable_charges": null, "transition_levels": [{"charges": "+1/0", "above_valence_band_eV": null, "below_conduction_band_eV": null}, {"charges": "0/-2", "above_valence_band_eV": 7.43, "below_conduction_band_eV": 1.46}]}}}, "agreement": "This defect has no settled list of stable charges in HSE06 or DD-RSH-CAM, so the functionals aren't compared on those, or on whether it has donor or acceptor levels. The one level that can be compared is (0/−2): r²SCAN and DD-RSH-CAM put it 82% and 84% of the way up their gaps, and differ by 2% of the gap. Levels that aren't settled in HSE06 and DD-RSH-CAM are left out of this comparison, and may differ more. These results aren't independent: the hybrids start from r²SCAN's structures and spins, or from each other's, and try no other charge, and r²SCAN takes HSE06's band edges.", "formation_energy_from_the_elements_in_mid_gap": {"about": "The guest comes from its element at 0 K, and any atom that it replaces returns to its own, so no compound limits their chemical potentials. The Fermi level is in the middle of HSE06's gap, and each method has its own lowest charge there. The elements have r²SCAN's structures and magnetic orders in each method, but for weak moments and moves worth under 0.05 eV, and any change that r²SCAN found in a larger supercell is added in each. Unless it's noted otherwise, the r²SCAN and rev-vdW-DF2 values are VASP's, shifted by our DFT code's difference from it on single points in r²SCAN. The HSE06 value comes from the same code and supercells as its levels, with no dispersion forces. The rev-vdW-DF2 value comes from single points in VASP on r²SCAN's structures and spins, at each charge within 0.5 eV of the lowest in r²SCAN. HSE06's and rev-vdW-DF2's formation energies haven't been checked against measurements.", "r²SCAN": {"program": "VASP, shifted towards our DFT code", "charge": 0, "energy_eV": 4.02}, "HSE06": {"no_value": "It isn't settled in this method."}, "rev-vdW-DF2": {"program": "VASP, shifted towards our DFT code", "charge": 0, "energy_eV": 4.05}, "agreement": {"on_the_sign": "they agree", "spread_eV": 0.03, "spread_as_percent_of_the_mean_size": 1}}, "explaining_quantities": {"about": "These are for the first supercell, and the charges that came out stable, except those whose energy is only an estimate. Each functional relaxes from the last one's structure, and stops once it's predicted to gain under 8 meV more (16 in r²SCAN, after its first step), so distances may be a few hundredths of an Å off its own minimum, or still the last one's. One k-point can split bonds that should be equal, by as much as 6% for a soft centre in a narrow gap, and so a splitting of that size doesn't show a real distortion. A guest's move off its site may be false too. Orbitals are Kohn–Sham ones at the supercell's one k-point, which misses the band edges, and count from that functional's own valence-band top with no correction for the cell's charge, so they aren't transition levels. The nearest atoms needn't all be bonded.", "host_band_edges_on_r²SCAN's_structure_with_the_mean_potentials_aligned": {"r²SCAN": {"valence_band_top_eV": 0.0, "conduction_band_bottom_eV": 5.95}, "HSE06": {"valence_band_top_eV": -0.82, "conduction_band_bottom_eV": 6.43}}, "host_static_permittivity_in_r²SCAN_principal_values": [11.6, 11.6, 11.6], "r²SCAN": {"moments_and_shares": "within VASP's atomic spheres", "nearest_atoms_of_the_replaced_atom_Å": {"O": [1.63, 1.63, 1.63, 1.63]}, "by_charge": {"+1": {"is_settled": false, "nearest_atoms_Å": {"O": [1.72, 1.72, 1.72, 1.82]}, "guest_off_its_site_Å": 0.14, "largest_move_of_a_host_atom_Å": 0.17, "percent_of_the_trapped_carrier_on_the_guest": 1}, "0": {"no_atom_moved_in_this_functional": true, "nearest_atoms_Å": {"O": [1.74, 1.74, 1.74, 1.75]}, "guest_off_its_site_Å": 0.0, "largest_move_of_a_host_atom_Å": 0.13, "the_cell's_moment_μB": 0, "highest_filled_orbital": {"eV": -0.03, "percent_on_the_guest": 0}, "lowest_empty_orbital": {"eV": 5.98, "percent_on_the_guest": 1}}, "-2": {"nearest_atoms_Å": {"O": [1.93, 1.96, 1.97, 1.98]}, "guest_off_its_site_Å": 0.5, "largest_move_of_a_host_atom_Å": 0.71, "the_cell's_moment_μB": 0, "highest_filled_orbital": {"eV": 3.53, "percent_on_the_guest": 40}, "lowest_empty_orbital": {"eV": 5.93, "percent_on_the_guest": 0}}}}, "HSE06": {"moments_and_shares": "Hirshfeld's and Voronoi's, in our DFT code", "nearest_atoms_of_the_replaced_atom_Å": {"O": [1.62, 1.62, 1.62, 1.62]}, "by_charge": {"0": {"is_settled": false, "nearest_atoms_Å": {"O": [1.72, 1.72, 1.72, 1.72]}, "guest_off_its_site_Å": 0.0, "largest_move_of_a_host_atom_Å": 0.11, "the_cell's_moment_μB": 0, "highest_filled_orbital": {"eV": -0.03, "percent_on_the_guest": 0}, "lowest_empty_orbital": {"eV": 7.26, "percent_on_the_guest": 1}}, "-2": {"is_settled": false, "nearest_atoms_Å": {"O": [1.92, 1.94, 1.97, 1.98]}, "guest_off_its_site_Å": 0.49, "largest_move_of_a_host_atom_Å": 0.71, "the_cell's_moment_μB": 0, "highest_filled_orbital": {"eV": 4.03, "percent_on_the_guest": 40}, "lowest_empty_orbital": {"eV": 7.22, "percent_on_the_guest": 0}}}}, "DD-RSH-CAM": {"moments_and_shares": "Hirshfeld's and Voronoi's, in our DFT code", "nearest_atoms_of_the_replaced_atom_Å": {"O": [1.61, 1.61, 1.61, 1.61]}, "by_charge": {"+1": {"is_settled": false, "nearest_atoms_Å": {"O": [1.68, 1.69, 1.69, 1.83]}, "guest_off_its_site_Å": 0.2, "largest_move_of_a_host_atom_Å": 0.16, "the_cell's_moment_μB": 1, "moment_on_the_guest_μB": 0.02, "highest_filled_orbital": {"eV": -0.05, "percent_on_the_guest": 0}, "lowest_empty_orbital": {"eV": 3.34, "percent_on_the_guest": 2}}, "0": {"is_settled": false, "nearest_atoms_Å": {"O": [1.71, 1.71, 1.71, 1.71]}, "guest_off_its_site_Å": 0.0, "largest_move_of_a_host_atom_Å": 0.11, "the_cell's_moment_μB": 0, "highest_filled_orbital": {"eV": -0.03, "percent_on_the_guest": 0}, "lowest_empty_orbital": {"eV": 8.91, "percent_on_the_guest": 0}}, "-2": {"is_settled": false, "nearest_atoms_Å": {"O": [1.9, 1.92, 1.96, 1.98]}, "guest_off_its_site_Å": 0.45, "largest_move_of_a_host_atom_Å": 0.69, "the_cell's_moment_μB": 0, "highest_filled_orbital": {"eV": 4.69, "percent_on_the_guest": 43}, "lowest_empty_orbital": {"eV": 8.86, "percent_on_the_guest": 0}}}}}, "structure": {"host": {"relaxed_in": "r²SCAN", "relaxed_by": "our DFT code", "origin_choice": 2, "cell": {"a": 6.581, "c": 5.971}, "sites": [["Hf", "4a", 0, 0.75, 0.125], ["Si", "4b", 0, 0.25, 0.375], ["O", "16h", 0, 0.0654, 0.1948]], "starting_structure": "a measured one from the Crystallography Open Database"}, "defect_in_r²SCAN": {"supercell_vectors_Å": [[6.581, -6.581, 5.971], [6.581, 6.581, 5.971], [-6.581, -6.581, 5.971]], "the_16_nearest_atoms_from_the_guest_by_charge_Å": {"+1, not settled": [["O", 0.0, 1.15, -1.28], ["O", -1.28, -0.14, 1.15], ["O", 1.28, -0.14, 1.15], ["O", 0.0, -1.37, -1.19], ["Hf", 0.0, -0.14, 3.0], ["Hf", 0.0, -0.1, -3.13], ["O", 0.0, 1.93, 2.53], ["O", -2.03, -0.18, -2.57], ["O", 2.04, -0.18, -2.58], ["O", 0.0, -2.21, 2.54], ["O", -1.21, 3.13, 0.36], ["O", 1.21, 3.13, 0.36], ["Si", 0.0, 3.15, 1.45], ["O", -3.27, 1.08, -0.45], ["O", 3.27, 1.08, -0.45], ["Hf", 0.0, 3.21, -1.57]], "0": [["O", 0.0, 1.26, -1.2], ["O", -1.26, 0.0, 1.2], ["O", 1.26, -0.01, 1.2], ["O", 0.0, -1.26, -1.21], ["Hf", 0.0, 0.0, 3.03], ["Hf", 0.0, 0.0, -3.04], ["O", 0.0, 2.07, 2.58], ["O", -2.07, 0.0, -2.58], ["O", 2.07, 0.0, -2.58], ["O", 0.0, -2.08, 2.58], ["O", 3.27, 1.21, -0.41], ["O", 1.22, -3.27, 0.41], ["O", -3.27, 1.21, -0.41], ["O", -1.22, -3.27, 0.41], ["O", -1.21, 3.27, 0.41], ["O", 1.21, 3.27, 0.41]], "-2": [["O", 1.49, 0.39, 1.16], ["O", 0.27, 1.54, -1.18], ["O", -1.04, 0.89, 1.42], ["O", 0.86, -0.95, -1.51], ["Hf", 0.27, 0.47, 2.97], ["Hf", 0.38, 0.36, -3.0], ["O", 0.24, -1.66, 2.56], ["O", -0.9, -2.96, 0.35], ["O", -2.99, -0.79, -0.38], ["O", -1.76, 0.34, -2.59], ["Si", 0.29, -2.85, 1.45], ["O", 1.54, -2.88, 0.41], ["Hf", 0.34, -2.88, -1.59], ["Si", -2.95, 0.4, -1.49], ["Hf", -2.97, 0.44, 1.56], ["O", -2.99, 1.64, -0.45]]}}}, "notes": {"on all the methods": ["Charges from +2 to −2 were calculated, in a supercell of 96 atoms whose images lie 11.1 Å apart. There, at one mean-value k-point, away from Γ, VASP relaxed 40 defect structures with PBEsol, and then, with r²SCAN, the best at each charge that the defect held. A relaxation stops, often at its first step in the second functional, once it is predicted to gain under 4 meV more in the first or 8 meV in the second (16 after its first step), and that gain is counted. One that runs out of steps may have up to 50 meV left. The size correction (after Kumagai and Oba) uses a static permittivity of 11.6. Of the structures in PBEsol, 20 began from random distortions, at charges of 0, −1 and −2. Where PBEsol left other forms near the best there, the lowest few were relaxed in r²SCAN too. Last, three in PBEsol began from the best structure of a nearby charge. That stage found no clearly lower state that is counted.", "An electron that might trap itself beside it wasn't sought.", "Every value leaves out spin–orbit coupling, which in r²SCAN hardly changes the host's gap.", "The host was relaxed with its symmetry kept. On a coarser k-mesh that both codes took, VASP's gap with the supercell's PAW files differs from our DFT code's in HSE06 by −0.108 eV (−1.5%), and in DD-RSH-CAM by −0.195 eV (−2.2%). The conduction-band bottom is set by our DFT code's gap, so depths below it from VASP's cells would change by as much against VASP's own.", "DD-RSH-CAM's share of exact exchange comes from the electronic permittivity in r²SCAN, and wasn't made self-consistent. Fitted to the screening in the random-phase approximation on r²SCAN's bands, its inverse range is 1.49 Å⁻¹.", "The search can still miss a lower structure. In 91 settled defects of a random sample, twelve further random starting structures at each charge that they held lowered the least energy at some Fermi level by over 0.1 eV in 11, in r²SCAN's first supercell. The median of those falls was 0.4 eV (17% of the gap), and the largest 1.9 eV. Counting unstable charges too, 27 of 424 states fell by over 0.1 eV. This record's values include no such further random structures.", "To scale any error here, 0.1 eV is 1.4% of this crystal's gap in HSE06. The tests and other runs of ours that the methods' notes cite mostly used earlier builds of the programs."], "on r²SCAN": ["Aligned by the mean electrostatic potential, HSE06's valence-band top lies 0.82 eV below r²SCAN's, and its conduction-band bottom 0.48 eV above r²SCAN's, whose gap is 5.95 eV with the supercell's settings. Unless it is said below, a deep level stays put while those edges move, so its depth changes by that edge's shift.", "With r²SCAN, VASP also relaxed the states that are stable or nearly so in a larger supercell, of 252 atoms whose images lie 14.5 Å apart, and corrected them likewise. That changed their energies by −0.05 eV at +1 with the hole trapped, −0.02 eV at 0, −0.01 eV at −1 and 0.00 eV at −2. The results include those changes, while the structures and the relaxation that follows a capture are the first cell's. Any other charge takes the change of the nearest one that was repeated without a trapped carrier. Counting from the valence-band top, the first cell alone gave (+1/0) at 0.30 eV; (0/−2) at 5.91 eV. Not all of that is settled.", "The level (0/−2) takes more than one electron at once (negative U), and there the charge −1 lies 0.29 eV higher.", "At a charge of 0, it has 4 O at 1.74 Å, where Si had 4 O at 1.62 Å. At a charge of −2, it has 4 O at 1.93 to 1.98 Å, where Si had 4 O at 1.62 Å, and lies 0.5 Å off the site, and 2 O atoms have moved 0.6 to 0.7 Å away from the defect's site. At a charge of +1 the defect has the localised hole. 67% of its orbital is on one O. The O's bond to Ge, of 1.75 Å, lengthens by 0.07 Å, and its 2 bonds to Hf, of 2.08 to 2.22 Å, lengthen by between 0.10 and 0.13 Å.", "At a charge of −2 the defect can capture a hole from the valence-band top, which frees 5.63 eV. The atoms then move, by 3.0 amu^½ Å in mass-weighted distance, and give 1.55 eV to phonons, so the emission peaks at 4.08 eV. Of that relaxation, 0.32 eV is the correction for the cell's size, mostly for the ions' polarisation beyond it. The motion and its forces are only those within the cell. By the forces that set off that motion, the phonons' mean energy is 65 meV, and so the Huang–Rhys factor is 24. That makes the band 0.75 eV wide at half its height in the cold, and 0.81 eV at 300 K. The two states' parabolas cross 2.7 eV up, which is the classical barrier to capture without light. Any error in HSE06's gap passes into these energies. This capture is at the level (−1/−2), 5.63 eV above the valence-band top and 1.62 eV below the conduction-band bottom. That isn't among the levels above, since the state at a charge of −1 misses being stable by 0.29 eV where it comes nearest. In that state, with one unpaired electron and 79% of the atoms' spin on one Ge and two O, it has 4 O at 1.84 Å, where Si had 4 O at 1.62 Å, and lies 0.3 Å off the site. Stiff modes rule the phonons' mean energy, so the Huang–Rhys factor is a lower bound. The hole is taken from its band's edge, though by this method it first traps itself in this crystal, by 0.36 eV, which would lower the zero-phonon line by as much. In our tests of an earlier version of this method in GaN, emission peaks were 0.15 to 0.9 eV too low, or 4 to 26% of its gap.", "A hole traps itself beside it by 0.33 eV, and in the perfect crystal by 0.36 eV, so the defect hardly binds it, and the energy and levels at a charge of +1 aren't counted.", "These numbers aren't settled, and are only for information. With the Fermi level at the valence-band top, the formation energy came out at 1.78 eV at a charge of +2 and −0.05 eV at +1. A localised carrier's energy is from an orbital of the distorted cell without it, and moves with its band edge from r²SCAN to HSE06. Counted from the valence-band top, the runs put the level (+1/0) at 0.33 eV.", "O₂ is taken as no richer than at 1000 K and 1 bar, and all else is at 0 K. With the Fermi level less than 1.19 eV below the conduction-band bottom its energy is below zero, so it would form until it had pushed the Fermi level back.", "HSE06 often makes so wide a gap too narrow, by a few tenths of an eV or, in the widest, by over 2 eV, so levels may lie further from one edge or both than is given, and one just inside the true gap may be missed. The edges' error also passes into the formation energies of charged states, and of those with a shallow or localised carrier.", "The chemical potentials rest on energies at 0 K in r²SCAN, by our DFT code, of the elements, the host and any competing phases, each relaxed within its symmetry and searched for lower magnetic states in small cells. Those phases were picked from lists of known and predicted crystals by earlier calculations and learned potentials' estimates, so one may have been missed. Unmeasured cells that seem to be only the host with a little of the guest weren't counted.", "The formation energy depends only on the difference between the two chemical potentials, and other pairs may give the same.", "Only the nearest neighbours are listed, so longer bonds may be left out."], "on HSE06": ["Our DFT code then relaxed the perfect cell and five of the defect's structures in HSE06, on the same lattice. The perfect cell's atoms moved by up to 0.01 Å, which gained 0.07 eV, and the defect's structures were given the same moves beforehand. The valence-band top and the gap of 7.24 eV are HSE06's by our DFT code for the crystal's own cell, whose atoms were relaxed likewise, but on a k-mesh and with its symmetry kept. That hardly changed the gap.", "At each structure's end our DFT code searched for a lower electronic state, with the net spin free. The atoms were held in that search, so it can miss a state that is lower only once they have moved. For the states that count it found none more than 0.03 eV lower.", "With r²SCAN, VASP also relaxed the states that are stable or nearly so in a larger supercell, of 252 atoms whose images lie 14.5 Å apart, and corrected them likewise. That changed their energies by −0.05 eV at +1, −0.02 eV at 0, −0.01 eV at −1 and 0.00 eV at −2. HSE06 wasn't run in that cell, and its energies at those charges are given the same changes. Any other charge takes the change of the nearest one that was repeated without a trapped carrier. Where its own hole is spread and not trapped, that state takes the change of the one without it.", "Its levels in HSE06 aren't settled, since the study in r²SCAN, with self-interaction taken out, traps a hole on it, and the hybrid binds it less than that study does, and by under 0.6 eV if at all, starting from a structure from that study.", "Counting from the valence-band top, the study from r²SCAN's energies, in the same gap, has (+1/0) at 0.33 eV; (0/−2) at 5.92 eV. That study's energy at a charge of +1 isn't plain r²SCAN's, whose self-interaction tends to spread a carrier. The trapped hole's energy is taken from its orbital, as calculated in the same structure without that carrier. Not all of that study's levels are settled.", "These further numbers aren't settled. By HSE06's own states, at +2, +1, 0, −1 and −2, (+1/0) lies 0.13 eV inside the valence band, and (0/−2) lies 1.08 eV below the conduction-band bottom."], "on DD-RSH-CAM": ["Our DFT code then relaxed the perfect cell and five of the defect's structures in DD-RSH-CAM, on the same lattice. The perfect cell's atoms moved by up to 0.01 Å, which gained 0.30 eV, and the defect's structures were given the same moves beforehand. The valence-band top and the gap of 8.89 eV are DD-RSH-CAM's by our DFT code for the crystal's own cell, whose atoms were relaxed likewise, but on a k-mesh and with its symmetry kept. That narrowed the gap by 0.03 eV. DD-RSH-CAM's share of exact exchange falls from 100% at short range to 27% at long range, which is the inverse of the crystal's electronic permittivity, and is half way between at 0.3 Å. Where a band edge is made of d levels whose shell isn't full, DD-RSH-CAM's gap can be far too wide: by 1 to 3 eV in the monoxides from MnO to NiO (Liu et al., 2020, J. Phys.: Condens. Matter 32, 015502). In our tests it is 0.7 eV too wide in TiO₂, whose shell is empty, and in LiCoO₂, whose cobalt has no moment, it is 6.5 eV where HSE06 gives 4.2.", "The study in r²SCAN has these doubts. A hole traps itself beside it by 0.33 eV, and in the perfect crystal by 0.36 eV, so the defect hardly binds it, and the energy and levels at a charge of +1 aren't counted. The hybrid started only from its structures, so a level beside a charge of +1 isn't settled here either.", "At each structure's end our DFT code searched for a lower electronic state, with the net spin free. The atoms were held in that search, so it can miss a state that is lower only once they have moved. For the states that count it found none more than 0.03 eV lower.", "With r²SCAN, VASP also relaxed the states that are stable or nearly so in a larger supercell, of 252 atoms whose images lie 14.5 Å apart, and corrected them likewise. That changed their energies by −0.05 eV at +1, −0.02 eV at 0, −0.01 eV at −1 and 0.00 eV at −2. DD-RSH-CAM wasn't run in that cell, and its energies at those charges are given the same changes. Any other charge takes the change of the nearest one that was repeated without a trapped carrier. Where its own hole is spread and not trapped, that state takes the change of the one without it.", "As the Fermi level rises through the gap, the defect's charge seems to go from +1 to 0, then −2. (+1/0) isn't settled, and came out 1.03 eV above the valence-band top and 7.86 eV below the conduction-band bottom. (0/−2) lies 7.43 eV above the valence-band top and 1.46 eV below the conduction-band bottom. It takes more than one electron at once (negative U), and there the charge −1 lies 0.38 eV higher.", "Counting from the valence-band top, the study from r²SCAN's energies, in HSE06's gap of 7.2 eV, has (+1/0) at 0.33 eV; (0/−2) at 5.92 eV. That puts (+1/0) 6.91 eV and (0/−2) 1.33 eV below HSE06's conduction-band bottom. That study's energy at a charge of +1 isn't plain r²SCAN's, whose self-interaction tends to spread a carrier. The trapped hole's energy is taken from its orbital, as calculated in the same structure without that carrier. Not all of that study's levels are settled.", "At a charge of 0, it has 4 O at 1.71 Å, where Si had 4 O at 1.61 Å. At a charge of +1, with one unpaired electron and 86% of the atoms' spin on one O, it has 4 O at 1.68 to 1.83 Å, where Si had 4 O at 1.61 Å. At a charge of −2, it has 4 O at 1.90 to 1.98 Å, where Si had 4 O at 1.61 Å, and lies 0.5 Å off the site.", "At a charge of +2 it can rearrange, but the best such structure that was found misses being stable by 0.52 eV where it comes nearest: it has 4 O at 1.65 to 1.80 Å, where Si had 4 O at 1.61 Å, and lies 0.5 Å off the site, and 2 O atoms have moved 0.6 to 0.7 Å off their sites, and two O have formed a bond of 1.50 Å.", "The defect's own relaxation in DD-RSH-CAM gained 0.12 eV at +2, 0.08 eV at +1, 0.03 eV at 0, 0.02 eV at −1 and 0.03 eV at −2. With self-interaction taken out, the study in r²SCAN traps a hole 0.33 eV from the valence-band top, at a charge of +1. Methods can differ by half an eV or more on such a carrier, even on one structure.", "The following capture's numbers are only for information, and aren't settled, since one of its two states isn't counted as stable. At a charge of −2 the defect can capture a hole from the valence-band top, which frees 7.05 eV. The atoms then move, by 2.9 amu^½ Å in mass-weighted distance, and give 1.68 eV to phonons, so the emission peaks at 5.36 eV. Of that relaxation, 0.34 eV is the correction for the cell's size, mostly for the ions' polarisation beyond it. The motion and its forces are only those within the cell. By the forces that set off that motion, the phonons' mean energy is 68 meV, and so the Huang–Rhys factor is 25. That makes the band 0.79 eV wide at half its height in the cold, and 0.85 eV at 300 K. The two states' parabolas cross 4.3 eV up, which is the classical barrier to capture without light. Any error in DD-RSH-CAM's gap passes into these energies. This capture is at the level (−1/−2), 7.05 eV above the valence-band top and 1.85 eV below the conduction-band bottom. That isn't among the levels above, since the state at a charge of −1 misses being stable by 0.38 eV where it comes nearest. In that state, with one unpaired electron and 42% of the atoms' spin on one Ge, it has 4 O at 1.80 to 1.83 Å, where Si had 4 O at 1.61 Å.", "The search can miss holes that are trapped on separate anions, and the hybrid was given a further start for them only where its notes say so, on one choice of atoms. So a state with several holes may lie lower than any here, by some tenths of an eV or more, which would move or add levels on the valence band's side.", "Only the nearest neighbours are listed, so longer bonds may be left out."]}, "run_times": ["HSE06 single point, with a search for lower states, in our DFT code (96 atoms): 658 s on 8 vCPUs (AMD EPYC).", "HSE06 relaxation, with a search for lower states, in our DFT code, 6 runs (96 atoms): 410 to 2,078 s each on 8 vCPUs (AMD EPYC, Intel Xeon).", "HSE06 band edges of the host in our DFT code (12 atoms): 18 s on 16 vCPUs (AMD EPYC).", "HSE06 relaxation of the host's own cell in our DFT code (12 atoms): 39 s on 8 vCPUs (AMD EPYC).", "HSE06 band edges of the host in our DFT code (12 atoms): 88 s on 8 vCPUs (Intel Xeon).", "DD-RSH-CAM single point, with a search for lower states, in our DFT code, 2 runs (96 atoms): 839 to 1,621 s each on 8 vCPUs (AMD EPYC, Intel Xeon).", "DD-RSH-CAM relaxation, with a search for lower states, in our DFT code, 6 runs (96 atoms): 620 to 6,188 s each on 8 vCPUs (AMD EPYC, Intel Xeon).", "DD-RSH-CAM band edges of the host in our DFT code (12 atoms): 33 s on 16 vCPUs (AMD EPYC).", "DD-RSH-CAM relaxation of the host's own cell in our DFT code (12 atoms): 637 s on 8 vCPUs (Intel Xeon).", "DD-RSH-CAM band edges of the host in our DFT code (12 atoms): 148 s on 8 vCPUs (Intel Xeon).", "r²SCAN single point, with a search for lower states, in our DFT code, 4 runs (96 atoms): 58 to 233 s each on 8 vCPUs (AMD EPYC, Intel Xeon).", "r²SCAN single point of a reference in our DFT code, 2 runs (2 atoms): 3 to 4 s each on 8 vCPUs (AMD EPYC)."]}